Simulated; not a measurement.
{"formula": "EuPdGa3", "space_group": "Cmcm", "property": "surface energy and work function", "of": {"face": "(0 0 1)", "termination": "half a plane of EuPdGa, with 2 Ga at 1.47 Å beneath it as cut"}, "method": {"name": "r²SCAN on a slab", "program": "dft", "known_error": "In our r²SCAN tests on four faces of Fe and Ni, work functions were 0.25 to 1.0 eV too low, and Fe's mean surface energy matched measurement; other magnets' are untested."}, "notes": ["The slab was started in the crystal's magnetic order, and no other was tried at the face.", "The surface stress is rough: in our test on one face of a metal, it went from 0.8 to 1.9 N/m with the mesh and the thickness.", "The moments are sizes, for each element's outermost atoms, however deep those lie. Each is within a sphere whose radius is about 0.4 of its atom's shortest bond, so a change in that bond at the face changes the value by that alone.", "The cut leaves half of one plane on each side, and a face that ends in a whole plane can have very different values.", "The cut breaks 18.2 Eu–Ga (3.13 to 3.42 Å), 12.1 Ga–Ga (2.63 to 2.94 Å), 9.1 Eu–Pd (3.26 to 3.42 Å) and 6.1 Pd–Ga (2.54 Å) bonds per nm², for the two new faces together.", "The slab is bare and stoichiometric. A learned potential (PET-OMat) chose its cut and starting positions, from which r²SCAN relaxed it. A reconstruction may have been missed, and no other thickness was tried.", "The remaining notes are on the crystal's structure and ground state.", "r²SCAN puts Eu's filled 4f levels too high, which narrows the gap of a compound of divalent Eu or closes it, and its volume can be 5% too small.", "r²SCAN can choose the wrong magnetic order in a metal."], "caution": "The crystal's structure or ground state is in some doubt; see the notes after the results.", "values": {"surface_energy_J_per_m2": 1.18, "work_function_eV": 3.65, "tensile_surface_stress_averaged_over_directions_N_per_m": 0.3, "outer_atoms_move_out_from_slab_middle_A": {"Pd": -0.43, "Ga": -0.07, "Eu": -0.16}, "moment_within_spheres_of_topmost_atoms_μB": {"Eu": 6.85}, "their_moment_within_spheres_in_the_crystal_μB": {"Eu": 6.76}}, "structure": {"cell": {"a": 6.381, "b": 10.347, "c": 5.882}, "sites": [["Eu", "4c", 0, 0.2331, 0.25], ["Pd", "4c", 0, 0.9026, 0.25], ["Ga", "4c", 0, 0.663, 0.25], ["Ga", "8e", 0.2833, 0, 0]], "relaxed_in": "r²SCAN", "starting_structure": "a calculated one from the Materials Project", "slab": {"atoms": 40, "thickness_A": 11.8, "surface_cell": {"a": 6.38, "b": 10.35, "gamma": 90.0}}}, "ground_state": {"method": "r²SCAN", "program": "dft", "energy_above_hull_meV_per_atom": 0, "magnetic_order": "antiferromagnetic"}, "notes_on_the_results": {"notes": ["Another cut of this face gives 1.19 J/m², as the mean of its two sides.", "Another cut of this face gives 1.17 J/m².", "The remaining notes are on the crystal's structure and ground state.", "Learned potentials relaxed some other structures of this formula and put them higher, and DFT didn't calculate them, so one may still be lower."]}, "run_times": {"this_property": ["The learned potential PET-OMat, first guess at the structure, which DFT may not use (10 atoms): 15 s on 4 vCPUs (AMD EPYC).", "The learned potential PET-OMat, screening and relaxations of candidate slabs, 3 runs (at most 96 atoms): from 49 s (1 face) to 4.2 min (13 faces) on 16 vCPUs (AMD EPYC), summing to 5.8 min.", "r²SCAN relaxation in a fixed cell, 5 runs (spin-polarised, cell with vacuum): from 33 s (20 atoms, 36 k-points, 4 steps) to 8.1 min (40 atoms, 24 k-points, 5 steps) on 16 vCPUs, summing to 20 min.", "r²SCAN single point, 9 runs (spin-polarised): from 36 s (20 atoms, 81 k-points, cell with vacuum) to 9.2 min (50 atoms, 42 k-points, cell with vacuum) on 16 vCPUs, summing to 31 min.", "Together these used 15 vCPU-hours.", "These runs were for 5 cuts of its faces together."]}}